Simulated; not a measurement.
{"formula": "Sr2CaBN3", "space_group": "P4/mmm", "property": "point defect", "of": {"defect": "La on Sr's site"}, "method": {"name": "DD-RSH-CAM supercell at one k-point, with the atoms held where r²SCAN left them after a search in PBEsol, and corrected for its size", "program": "VASP 6.6.1, with our DFT code for the band gap and the permittivities, and pydefect 0.10.1 for the correction", "known_error": "Seventeen donors' levels were 0.19 eV from measured ones on average, but the six deeper than 0.1 eV were 0.4 off and the worst 1.7."}, "notes": ["Charges from +1 to −1 were calculated, in a supercell of 56 atoms whose images lie 10.5 Å apart. There, at one mean-value k-point, away from Γ, VASP relaxed eleven defect structures with PBEsol, and then, with r²SCAN, the best at each charge that the defect held. A relaxation stops, often at its first step in the second functional, once it is predicted to gain under 4 meV more in the first or 8 meV in the second, and that gain is counted. One that runs out of steps may have up to 50 meV left. The size correction (after Kumagai and Oba) uses a static permittivity of 24 to 124 by axis.", "VASP then ran DD-RSH-CAM on four of the defect's structures and on the perfect cell, with the atoms held. Those are the states that were stable in r²SCAN or might become so, with any other spin that lay lowest in PBEsol but that neither of the two could hold, and the hybrid hasn't tested any other charge. The valence-band top is the perfect cell's highest level, moved by r²SCAN's step from its k-point to the true top, and the gap of 2.2 eV is DD-RSH-CAM's by our DFT code. DD-RSH-CAM's share of exact exchange falls from 100% at short range to 20% at long range, which is the inverse of the crystal's electronic permittivity, and is half way between at 0.4 Å.", "Where La has a partly filled d or f shell, its levels are less sure, since its structures and spins come from semilocal functionals, and a hybrid too can misplace such a shell.", "Only the nearest neighbours are listed, so longer bonds may be left out.", "A shallow level's depth isn't the hybrid's own, since the model takes its mass and permittivity from the study in r²SCAN.", "The remaining notes are on the crystal's structure and ground state.", "The gap in r²SCAN is typically 20 to 30% too narrow, by our tests."], "values": {"host_band_gap_eV": 2.18, "stable_charges": [1, 0], "transition_levels": [{"charges": "+1/0", "above_valence_band_eV": 2.18, "below_conduction_band_eV": 0.0, "kind": "shallow donor"}]}, "structure": {"cell": {"a": 3.716, "c": 8.379}, "sites": [["Sr", "2g", 0, 0, 0.2849], ["Ca", "1c", 0.5, 0.5, 0], ["B", "1d", 0.5, 0.5, 0.5], ["N", "1a", 0, 0, 0], ["N", "2h", 0.5, 0.5, 0.3392]], "relaxed_in": "r²SCAN", "starting_structure": "a calculated one, made by putting other elements into a structure from the Materials Project or the Crystallography Open Database and relaxing it with the learned potential PET-OMat"}, "ground_state": {"method": "r²SCAN", "program": "our DFT code", "energy_above_hull_meV_per_atom": 18, "magnetic_order": "none"}, "notes_on_the_results": {"notes": ["As the Fermi level rises through the gap, the defect's charge goes from +1 to 0. (+1/0) is shallow: no deeper state of its electron was found, and a hydrogen-like model with a calculated band mass of 0.34 free-electron masses binds it by under 0.01 eV. No negative state was found to be stable in the gap (though the crossing (+1/−1) lies only 0.34 eV inside the conduction band).", "Counting from the valence-band top, the study from r²SCAN's energies, in HSE06's gap of 1.7 eV, has (+1/0) shallow, under 0.01 eV from the conduction-band bottom by a hydrogen-like model.", "At a charge of +1, it has 5 N at 2.12 to 2.64 Å, where Sr had 5 N at 2.39 to 2.67 Å."]}, "run_times": {"this_property": ["Our DFT code, r²SCAN DFPT permittivity and Born charges with their ground state (7 atoms, 196 k-points, further k-points of its own for the field's response): 12 s on 16 vCPUs (AMD EPYC).", "Our DFT code, RPA@r²SCAN dielectric matrix at one q-point with its ground state (7 atoms, 9 k-points, 1,038 empty bands, 150 eV screening cutoff): 21 s on 16 vCPUs (Intel Xeon).", "Our DFT code, DD-RSH-CAM single point (7 atoms, 128 k-points): 37 s on 16 vCPUs (Intel Xeon).", "Our DFT code, DD-RSH-CAM's screened stand-in single point with band energies (7 atoms, 128 k-points, bands at 1 k-point): 47 s on 16 vCPUs (Intel Xeon).", "Our DFT code, r²SCAN single point (7 atoms, 72 k-points): 5 s on 4 vCPUs (AMD EPYC).", "Our DFT code, HSE06 single point with band energies (7 atoms, 128 k-points, bands at 1 k-point): 24 s on 16 vCPUs (AMD EPYC).", "Our DFT code, r²SCAN single point with band energies (7 atoms, 216 k-points, bands at 4 k-points): 5 s on 4 vCPUs (AMD EPYC).", "Our DFT code, r²SCAN DFPT Γ-point phonons, permittivity and Born charges with their ground state (7 atoms, 196 k-points, further k-points of its own for the field's response): 16 s on 16 vCPUs (AMD EPYC).", "Our DFT code, r²SCAN DFPT Γ-point phonons with their ground state (7 atoms, 768 k-points): 27 s on 16 vCPUs (AMD EPYC).", "pydefect, finite-size charge corrections, 19 runs: 2 to 5 s each on 4 vCPUs, summing to 55 s.", "Its runs, timed or not, include those on the perfect crystal, and the semilocal search for the defect's structures."]}}